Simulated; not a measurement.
{"series": "The ions of TiCp(NH2)ₙ, in the gas", "what_changes": "the number of NH2 ligands, n", "about": "These values are gathered from the members' own records, and the series may have further members that aren't given here. A pair of members is compared in the methods that have both. The methods disagree on it if two put it in opposite orders, each by more than any stated margin, and it's otherwise too close to tell if one is within that margin. Signs are counted likewise. A percentage is null where the mean size is within the margin. Agreement between methods doesn't show that they're right.", "quantities": [{"quantity": "the vertical ionisation energy, in eV", "methods_and_checks": ["Single points in PySCF, in a triple-zeta basis with diffuse functions (quadruple zeta for CCSD(T)), on ωB97X-D3(BJ) structures, with a shared spin–orbit shift and, unless the value is vertical, zero-point energy. A member may never have been made. The check that follows covers only the members that are marked as within it. On 24 measured vertical ionisation energies of transition metals' compounds (d⁰ and d¹⁰ halides and oxides, metallocenes and two carbonyls), ωB97M-V is off by a mean of 0.22 eV (2.3%), which passes the limit of 5% that was set beforehand, as do its trends."], "members": [{"member": "TiCp", "note": "The doublet of TiCp lies too close to its quartet to be sure of its spin.", "ωB97M-V": 5.48, "PBE0-D3(BJ)": 5.58, "r²SCAN-D4": 5.6, "B2GP-PLYP-D3(BJ)": 5.58, "CCSD(T)": 5.68}, {"member": "TiCp(NH2)", "ωB97M-V": 6.09, "PBE0-D3(BJ)": 6.07, "r²SCAN-D4": 6.09, "B2GP-PLYP-D3(BJ)": 6.05, "CCSD(T)": 6.14}, {"member": "TiCp(NH2)2", "ωB97M-V": 6.46, "PBE0-D3(BJ)": 6.33, "r²SCAN-D4": 6.12, "B2GP-PLYP-D3(BJ)": 6.07, "CCSD(T)": 6.2}, {"member": "TiCp(NH2)3", "ωB97M-V": 8.38, "PBE0-D3(BJ)": 8.06, "r²SCAN-D4": 7.9, "B2GP-PLYP-D3(BJ)": 8.31}], "agreement": {"margin": 0.05, "all methods": {"on_each_member's_sign": {"agree": 4, "disagree": 0}, "on_each_pair's_order": {"agree": 5, "disagree": 0, "too_close_to_tell": 1}}, "PBE0-D3(BJ) against ωB97M-V": {"on_each_member's_sign": {"agree": 4, "disagree": 0}, "on_each_pair's_order": {"agree": 6, "disagree": 0}, "mean_difference": -0.0925, "mean_absolute_difference_as_percent_of_the_mean_size": 2.2, "mean_absolute_difference_in_changes_between_members_as_percent_of_their_mean_size": 15.1}, "r²SCAN-D4 against ωB97M-V": {"on_each_member's_sign": {"agree": 4, "disagree": 0}, "on_each_pair's_order": {"agree": 5, "disagree": 0, "too_close_to_tell": 1}, "mean_difference": -0.175, "mean_absolute_difference_as_percent_of_the_mean_size": 3.6, "mean_absolute_difference_in_changes_between_members_as_percent_of_their_mean_size": 23.6}, "B2GP-PLYP-D3(BJ) against ωB97M-V": {"on_each_member's_sign": {"agree": 4, "disagree": 0}, "on_each_pair's_order": {"agree": 5, "disagree": 0, "too_close_to_tell": 1}, "mean_difference": -0.1, "mean_absolute_difference_as_percent_of_the_mean_size": 2.3, "mean_absolute_difference_in_changes_between_members_as_percent_of_their_mean_size": 16.5}, "CCSD(T) against ωB97M-V": {"on_each_member's_sign": {"agree": 3, "disagree": 0}, "on_each_pair's_order": {"agree": 3, "disagree": 0}, "mean_difference": -0.00333, "mean_absolute_difference_as_percent_of_the_mean_size": 2.8, "mean_absolute_difference_in_changes_between_members_as_percent_of_their_mean_size": 46.9}}}, {"quantity": "the adiabatic ionisation energy, in eV", "methods_and_checks": ["Single points in PySCF, in a triple-zeta basis with diffuse functions (quadruple zeta for CCSD(T)), on ωB97X-D3(BJ) structures, with a shared spin–orbit shift and, unless the value is vertical, zero-point energy. A member may never have been made. Each ion has the lowest form that any start reached. Other isomers weren't searched for, and may lie lower. The check that follows covers only the members that are marked as within it. On 23 measured adiabatic ionisation energies of transition metals' compounds (small oxides, carbonyls, Cp compounds and three monofluorides), ωB97M-V is off by a mean of 0.22 eV (2.9%), which passes the limit of 5% that was set beforehand, as do its trends."], "members": [{"member": "TiCp", "note": "The doublet of TiCp lies too close to its quartet to be sure of its spin.", "ωB97M-V": 5.41, "PBE0-D3(BJ)": 5.5, "r²SCAN-D4": 5.53, "B2GP-PLYP-D3(BJ)": 5.52, "CCSD(T)": 5.58}, {"member": "TiCp(NH2)", "ωB97M-V": 6.0, "PBE0-D3(BJ)": 5.98, "r²SCAN-D4": 6.0, "B2GP-PLYP-D3(BJ)": 5.98, "CCSD(T)": 6.04}, {"member": "TiCp(NH2)2", "ωB97M-V": 6.36, "PBE0-D3(BJ)": 6.23, "r²SCAN-D4": 6.07, "B2GP-PLYP-D3(BJ)": 6.04, "CCSD(T)": 6.14}, {"member": "TiCp(NH2)3", "note": "TiCp(NH2)3⁺ has 1 new C–N contact at a bonding distance (1.49 Å). So this value isn't comparable with an intact ion's. The methods disagree on the form of TiCp(NH2)3⁺: another is lower in PBE0-D3(BJ), r²SCAN-D4 and B2GP-PLYP-D3(BJ), by up to 0.51 eV.", "ωB97M-V": 7.62, "PBE0-D3(BJ)": 7.57, "r²SCAN-D4": 7.76, "B2GP-PLYP-D3(BJ)": 8.06}], "agreement": {"margin": 0.05, "all methods": {"on_each_member's_sign": {"agree": 4, "disagree": 0}, "on_each_pair's_order": {"agree": 6, "disagree": 0}}, "PBE0-D3(BJ) against ωB97M-V": {"on_each_member's_sign": {"agree": 4, "disagree": 0}, "on_each_pair's_order": {"agree": 6, "disagree": 0}, "mean_difference": -0.0275, "mean_absolute_difference_as_percent_of_the_mean_size": 1.1, "mean_absolute_difference_in_changes_between_members_as_percent_of_their_mean_size": 9.9}, "r²SCAN-D4 against ωB97M-V": {"on_each_member's_sign": {"agree": 4, "disagree": 0}, "on_each_pair's_order": {"agree": 6, "disagree": 0}, "mean_difference": -0.0075, "mean_absolute_difference_as_percent_of_the_mean_size": 2.2, "mean_absolute_difference_in_changes_between_members_as_percent_of_their_mean_size": 20.2}, "B2GP-PLYP-D3(BJ) against ωB97M-V": {"on_each_member's_sign": {"agree": 4, "disagree": 0}, "on_each_pair's_order": {"agree": 6, "disagree": 0}, "mean_difference": 0.0525, "mean_absolute_difference_as_percent_of_the_mean_size": 3.5, "mean_absolute_difference_in_changes_between_members_as_percent_of_their_mean_size": 34.5}, "CCSD(T) against ωB97M-V": {"on_each_member's_sign": {"agree": 3, "disagree": 0}, "on_each_pair's_order": {"agree": 3, "disagree": 0}, "mean_difference": -0.00333, "mean_absolute_difference_as_percent_of_the_mean_size": 2.4, "mean_absolute_difference_in_changes_between_members_as_percent_of_their_mean_size": 41.1}}}, {"quantity": "the adiabatic electron affinity, in eV", "methods_and_checks": ["Single points in PySCF, in a triple-zeta basis with diffuse functions (quadruple zeta for CCSD(T)), on ωB97X-D3(BJ) structures, with a shared spin–orbit shift and, unless the value is vertical, zero-point energy. A member may never have been made. Each ion has the lowest form that any start reached. Other isomers weren't searched for, and may lie lower. The check that follows covers only the members that are marked as within it. On 36 measured adiabatic electron affinities of transition metals' compounds (mostly oxides and carbonyls, with only two halides), ωB97M-V is off by a mean of 0.20 eV (9.8%), which passes the limit of 12% that was set beforehand, as do its trends."], "members": [{"member": "TiCp", "note": "The methods disagree on the spin of TiCp⁻: the quintet is lower in PBE0-D3(BJ) and r²SCAN-D4, by up to 0.15 eV. The relaxed TiCp⁻ is taken as the triplet in every method. The doublet of TiCp lies too close to its quartet to be sure of its spin. Its own record has more doubts.", "ωB97M-V": 0.54, "PBE0-D3(BJ)": 0.33, "r²SCAN-D4": 0.38, "B2GP-PLYP-D3(BJ)": 0.44, "CCSD(T)": 0.59}, {"member": "TiCp(NH2)", "note": "In ωB97M-V the anion lies above the neutral and a free electron, so it's at best metastable. The methods disagree on the spin of TiCp(NH2)⁻: the quartet is lower in PBE0-D3(BJ) and r²SCAN-D4, by up to 0.16 eV. The relaxed TiCp(NH2)⁻ is taken as the doublet in every method. TiCp(NH2)⁻ holds its electron so weakly that more diffuse functions might bind it markedly more. Its own record has more doubts.", "ωB97M-V": 0.0, "PBE0-D3(BJ)": 0.0, "r²SCAN-D4": 0.05, "B2GP-PLYP-D3(BJ)": -0.11, "CCSD(T)": 0.02}, {"member": "TiCp(NH2)2", "ωB97M-V": 0.0, "PBE0-D3(BJ)": -0.03, "r²SCAN-D4": 0.0, "B2GP-PLYP-D3(BJ)": -0.11, "CCSD(T)": -0.09}, {"member": "TiCp(NH2)3", "ωB97M-V": 0.45, "PBE0-D3(BJ)": 0.25, "r²SCAN-D4": 0.07, "B2GP-PLYP-D3(BJ)": 0.1}], "agreement": {"margin": 0.05, "all methods": {"on_each_member's_sign": {"agree": 2, "disagree": 0, "too_close_to_tell": 2}, "on_each_pair's_order": {"agree": 4, "disagree": 0, "too_close_to_tell": 2}}, "PBE0-D3(BJ) against ωB97M-V": {"on_each_member's_sign": {"agree": 2, "disagree": 0, "too_close_to_tell": 2}, "on_each_pair's_order": {"agree": 5, "disagree": 0, "too_close_to_tell": 1}, "mean_difference": -0.11, "mean_absolute_difference_as_percent_of_the_mean_size": 44.4, "mean_absolute_difference_in_changes_between_members_as_percent_of_their_mean_size": 38.6}, "r²SCAN-D4 against ωB97M-V": {"on_each_member's_sign": {"agree": 2, "disagree": 0, "too_close_to_tell": 2}, "on_each_pair's_order": {"agree": 4, "disagree": 0, "too_close_to_tell": 2}, "mean_difference": -0.123, "mean_absolute_difference_as_percent_of_the_mean_size": 59.6, "mean_absolute_difference_in_changes_between_members_as_percent_of_their_mean_size": 70.0}, "B2GP-PLYP-D3(BJ) against ωB97M-V": {"on_each_member's_sign": {"agree": 2, "disagree": 0, "too_close_to_tell": 2}, "on_each_pair's_order": {"agree": 5, "disagree": 0, "too_close_to_tell": 1}, "mean_difference": -0.168, "mean_absolute_difference_as_percent_of_the_mean_size": 67.7, "mean_absolute_difference_in_changes_between_members_as_percent_of_their_mean_size": 36.2}, "CCSD(T) against ωB97M-V": {"on_each_member's_sign": {"agree": 1, "disagree": 0, "too_close_to_tell": 2}, "on_each_pair's_order": {"agree": 2, "disagree": 0, "too_close_to_tell": 1}, "mean_difference": -0.00667, "mean_absolute_difference_as_percent_of_the_mean_size": 29.6, "mean_absolute_difference_in_changes_between_members_as_percent_of_their_mean_size": 25.9}}}, {"quantity": "the peak of the total cross section for ionisation by electrons, in Å²", "methods_and_checks": ["The binary-encounter-Bethe (BEB) model, on PySCF's Hartree–Fock orbitals with its threshold moved to DFT's ionisation energy, or on G₀W₀'s levels from ωB97X-D3(BJ). Both have core potentials beyond Ne. On 1 measured peak cross section of a transition metal's compound, BEB on Hartree–Fock's levels is off by 0.30 Å² (2.0%), but that is too few to judge."], "members": [{"member": "TiCp", "note": "The doublet of TiCp lies too close to its quartet to be sure of its spin.", "BEB on Hartree–Fock's levels": 15.2, "BEB on G₀W₀'s levels": 16.9}, {"member": "TiCp(NH2)", "BEB on Hartree–Fock's levels": 17.5, "BEB on G₀W₀'s levels": 19.8}, {"member": "TiCp(NH2)2", "BEB on Hartree–Fock's levels": 19.7, "BEB on G₀W₀'s levels": 22.5}, {"member": "TiCp(NH2)3", "BEB on Hartree–Fock's levels": 22.0, "BEB on G₀W₀'s levels": 25.7}], "agreement": {"BEB on G₀W₀'s levels against BEB on Hartree–Fock's levels": {"on_each_member's_sign": {"agree": 4, "disagree": 0}, "on_each_pair's_order": {"agree": 6, "disagree": 0}, "mean_difference": 2.62, "mean_absolute_difference_as_percent_of_the_mean_size": 14.1, "mean_absolute_difference_in_changes_between_members_as_percent_of_their_mean_size": 28.8}}}, {"quantity": "the mean static electronic polarisability, in Å³", "methods_and_checks": ["ωB97M-V without its VV10 term, in PySCF, with all electrons in x2c-TZVPPall and diffuse functions. The polarisability is the electronic part alone, from the dipole in small static fields. The check that follows covers only the members that are marked as within it. On 16 measured polarisabilities (of hydrides, halides, three metallocenes and OsO4), ωB97M-V is off by a mean of 0.31 Å³ (3.6%), which passes the limit of 6% that was set beforehand, as do its trends."], "members": [{"member": "TiCp", "note": "It has no value, since the dipole didn't change linearly with the field. The doublet of TiCp lies too close to its quartet to be sure of its spin."}, {"member": "TiCp(NH2)", "ωB97M-V": 15.2}, {"member": "TiCp(NH2)2", "ωB97M-V": 15.6}, {"member": "TiCp(NH2)3", "ωB97M-V": 17.6}]}]}